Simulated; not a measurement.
{"formula": "ZnC4O4·2H2O", "space_group": "C2/c", "property": "spin–orbit splittings at the band edges", "method": {"name": "r²SCAN with spin–orbit coupling", "program": "dft", "known_error": "In our tests on 11 semiconductors with no atom heavier than tellurium, r²SCAN's split-off energies were typically 5% under the measured ones (in Carrier and Wei, arXiv:cond-mat/0403409), while its gaps are usually too narrow, and its spin splittings have had only one test against measurement (Sakano et al., arXiv:1205.3005)."}, "notes": ["The bands, and so the gap, were made self-consistent with spin–orbit coupling, with no atom moved.", "The crystal has an inversion, which with time reversal keeps every level twofold, so no band's spins are split.", "Coordinates of k are in the reciprocal axes of the conventional cell.", "The remaining notes are on the crystal's structure and ground state.", "The gap in r²SCAN is typically 20 to 30% too narrow, by our tests."], "values": {"r²SCAN_gap_without_the_coupling_eV": 4.21, "r²SCAN_gap_with_the_coupling_eV": 4.21, "valence_top_at": "Γ", "conduction_bottom_at": "zone-boundary point k = (1, 0, 0)", "valence_spin_splitting_meV": 0, "valence_spin_splitting_coefficient_α_eV_Å": 0, "conduction_spin_splitting_meV": 0, "conduction_spin_splitting_coefficient_α_eV_Å": 0}, "structure": {"cell": {"a": 13.133, "b": 7.17, "c": 7.753, "beta": 123.65}, "sites": [["Zn", "4c", 0.25, 0.25, 0], ["H", "8f", 0.0268, 0.1862, 0.941], ["H", "8f", 0.1388, 0.0782, 0.1329], ["C", "8f", 0.0417, 0.3716, 0.3401], ["C", "8f", 0.1397, 0.3817, 0.5564], ["O", "8f", 0.1068, 0.1293, 0.9952], ["O", "8f", 0.1257, 0.2876, 0.6797], ["O", "8f", 0.2301, 0.4824, 0.6057]], "relaxed_in": "r²SCAN", "starting_structure": "a measured one from the Crystallography Open Database"}, "ground_state": {"method": "r²SCAN", "program": "dft", "energy_above_hull_meV_per_atom": 222, "magnetic_order": "none"}, "notes_on_the_results": {"notes": ["Without the coupling, neither edge is a threefold level that lies clear of the other bands, so no split-off energy is given."]}, "run_times": {"this_property": ["r²SCAN+SOC single point with band energies (30 atoms, 36 k-points, with a search for the band edges over many further k-points): 17 s on 16 vCPUs (AMD EPYC)."]}}